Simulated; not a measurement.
{"material": "amorphous SiO₂/largely crystalline HfO₂ with an oxide layer of 75% Li and 25% Pr", "family": "dipole layers between amorphous silica and largely crystalline hafnia", "design": {"dopant": "Pr", "codopant": "Li", "share": 75}, "added_cations_1e14_per_cm2": {"Li": 5.44, "Pr": 1.81}, "method": "Learned potentials made this structure. NEP89 quenched the two films, and PET-MAD relaxed them, and then, with every mass set to 25 u, melted the middle of the stack at 5000 K, held it at 3200 K for 4.5 ps, cooled it to 1400 K in 9 ps and then to 100 K, and relaxed it. r²SCAN in our DFT code at 500 eV (PAW, Γ point, dipole correction) then relaxed it for up to 12 steps, towards 0.12 eV/Å. Atoms tagged 0 stayed where the potentials put them, and those tagged 2 moved as one body. The undoped stacks' and crystalline oxides' values were calculated beforehand in our DFT code, with the same PAW files. A threshold shift is the vacuum step of a blank, which is the same stack with a layer of HfO₂, less this stack's. The learned potential is poor for open 4f shells, so it melted La in place of Pr, and only the DFT relaxation tells the two apart. There Pr is trivalent, with its 4f electrons held in the core, so their levels are left out of the gap.", "check_against_measurements": "This method missed its check: for six elements, differences between mean shifts were 0.32 V off, where 0.25 was allowed and predicting no change gives 0.44. That supports a large change's direction, and not its size. The other quantities are unchecked. No measured shift was compared for Li. No measured shift was compared for Pr.", "limits": "There is no silicon channel, gate metal or fixed charge, and the layer was put at the interface by hand. The potentials have no explicit long-range electrostatics. PET-MAD's energies favour large dipoles more than r²SCAN's do, so it probably exaggerates differences between layers. The slab's free faces can set its gap. The melt's height is fixed by an assumed volume for each oxide, which the added thickness mostly repeats.", "note": "This is one small glass. Its step scatters from glass to glass by 0.6 to 1.2 V, depending on the layer, so only the mean of many is a prediction. A state's shares are as our DFT code divides it among the atoms, and another division would give other shares.", "caution": "Some of these results are doubtful; see the notes after them.", "zero_of_the_shifts": "The blank only adds HfO₂ to HfO₂, which should shift nothing, yet its vacuum step lies 0.26 ± 0.05 V from that of the stack with no layer, for an unknown cause. So the zero of these shifts is unsure by about that much, and those from the blank were mostly more negative than the measured ones.", "threshold_shift_of_all_cells_V": {"mean": -0.906, "standard_error": 0.068, "cells": 128, "mean_from_the_stack_with_no_layer": -0.641}, "r2SCAN": {"vacuum_step_hafnia_less_silica_eV": -1.38, "slab_gap_eV": 4.107, "highest_filled_state_shares": {"O": 0.94, "Si": 0.02, "Hf": 0.03, "Li": 0.0, "Pr": 0.01}, "lowest_empty_state_shares": {"O": 0.4, "Si": 0.0, "Hf": 0.6, "Li": 0.0, "Pr": 0.0}, "threshold_shift_V": -0.121, "largest_force_left_eV_per_angstrom": 0.072, "dopants": {"Li": {"effective_coordination_number": 2.56, "oxygen_bond_angstrom": 1.914, "share_of_its_oxygens_on_Si": 0.75, "share_of_its_oxygens_on_Hf": 0.42}, "Pr": {"effective_coordination_number": 5.54, "oxygen_bond_angstrom": 2.436, "share_of_its_oxygens_on_Si": 0.55, "share_of_its_oxygens_on_Hf": 0.64}}, "Si_O_Si_bridges": 40, "oxygens_on_one_Si": 16, "O_O_bonds": 0}, "structure_from_the_learned_potentials": {"cell_angstrom": [10.5, 10.5, 28.0], "elements": "O Si O O O O Si O O O Si O O O Si O O Si O Si O Si O O O Si O Si Si O Si Si O O O O Si O O O O O Si O O O O O Si Si Si Si O O O O O O O O Si O O Si Si Si O O Si O Si O O Hf O Hf Hf Hf Hf O Hf O Hf Hf O O Hf O Hf O Hf O Hf O O Hf O O O Hf O Hf O O O O O O O O O O Hf O O O O O O O O O O O Hf Hf Hf O Hf O O Hf O O O O Hf O Hf O Hf O O O Li O O O O Li O Li Li Li O Pr Pr Li", "tags": "01010000100110100100010101110100001000111101111011010101101111101001001111221122122112121211222211111221222112212122211112221221111212111222212111111111111111", "positions_angstrom": [[2.121, 7.28, 5.276], [6.492, 8.681, 10.026], [10.264, 1.556, 8.011], [4.238, 2.899, 14.231], [2.691, 8.242, 7.766], [8.355, 8.876, 6.831], [4.831, 10.38, 6.16], [0.05, 10.174, 6.05], [5.251, 0.651, 15.153], [6.27, 8.581, 8.399], [0.687, 0.964, 6.787], [9.06, 3.138, 14.303], [1.371, 2.293, 9.919], [10.127, 7.461, 5.647], [1.107, 0.212, 17.804], [0.096, 8.623, 8.063], [5.405, 4.219, 6.426], [3.049, 4.842, 12.31], [1.073, 3.748, 7.616], [0.381, 2.865, 8.77], [3.674, 9.359, 5.581], [9.832, 4.525, 11.2], [3.021, 3.514, 5.753], [6.674, 7.312, 10.793], [0.8, 4.905, 5.292], [5.058, 4.312, 14.028], [6.27, 4.476, 17.053], [4.242, 1.285, 14.033], [0.868, 6.426, 5.86], [8.315, 5.594, 14.799], [1.425, 3.586, 6.041], [3.498, 0.993, 8.382], [4.831, 1.484, 5.686], [4.603, 10.494, 7.752], [6.28, 1.338, 10.667], [6.742, 6.724, 6.669], [9.913, 8.779, 6.601], [4.023, 2.496, 7.984], [3.646, 0.948, 9.985], [4.65, 4.97, 12.561], [7.755, 9.681, 10.373], [6.588, 3.875, 13.829], [6.857, 8.356, 6.913], [2.25, 5.258, 13.636], [0.326, 10.258, 14.147], [9.834, 3.845, 9.673], [2.894, 3.326, 11.747], [1.055, 6.288, 7.479], [1.337, 6.908, 11.309], [8.14, 4.32, 13.786], [1.317, 7.613, 8.368], [1.326, 1.03, 14.091], [0.813, 2.128, 5.638], [6.452, 1.4, 17.827], [2.126, 0.716, 7.53], [4.413, 0.864, 12.483], [1.375, 1.247, 12.421], [6.137, 9.443, 5.917], [8.999, 1.172, 11.614], [1.443, 7.689, 9.923], [4.882, 0.513, 10.979], [0.364, 3.597, 12.037], [10.449, 6.028, 11.19], [5.452, 5.758, 7.039], [7.597, 0.5, 11.327], [3.242, 7.932, 6.248], [4.287, 6.706, 6.432], [5.161, 9.459, 10.652], [4.372, 2.923, 6.441], [5.309, 5.519, 8.646], [1.495, 2.57, 11.512], [8.503, 4.687, 12.167], [2.556, 10.127, 17.24], [8.057, 0.272, 17.286], [2.669, 3.255, 20.703], [4.419, 4.67, 21.189], [6.042, 3.231, 18.553], [9.685, 8.159, 18.567], [4.418, 9.917, 21.202], [6.173, 5.782, 20.908], [6.215, 8.161, 18.55], [9.668, 3.252, 20.707], [0.918, 4.667, 21.189], [4.403, 5.766, 17.119], [10.282, 10.014, 17.059], [2.668, 0.53, 20.906], [9.679, 3.445, 18.556], [4.418, 8.543, 22.674], [9.799, 8.707, 15.04], [7.915, 3.294, 22.661], [6.642, 9.505, 14.404], [4.115, 2.075, 18.018], [9.67, 2.001, 22.29], [2.668, 8.504, 20.719], [4.415, 3.298, 22.659], [0.92, 9.915, 21.202], [9.039, 1.982, 17.421], [8.036, 9.618, 18.988], [9.578, 4.822, 17.122], [2.585, 3.346, 18.499], [6.112, 6.977, 16.898], [7.921, 4.667, 21.192], [0.918, 6.102, 22.72], [0.952, 7.311, 18.495], [4.419, 0.858, 22.719], [6.166, 3.257, 20.705], [6.166, 8.505, 20.719], [0.971, 9.789, 19.148], [0.946, 2.286, 14.987], [0.919, 0.857, 22.72], [0.922, 3.296, 22.659], [7.977, 6.965, 18.762], [2.669, 7.248, 22.298], [4.385, 4.442, 18.992], [7.924, 6.101, 22.722], [9.668, 0.524, 20.911], [6.171, 0.53, 20.908], [0.915, 4.33, 19.122], [1.156, 1.814, 18.098], [6.286, 9.53, 16.913], [4.434, 7.107, 18.839], [9.67, 5.78, 20.904], [9.667, 8.501, 20.717], [4.419, 6.103, 22.718], [4.679, 0.341, 17.238], [7.917, 9.915, 21.204], [6.169, 2.005, 22.289], [7.86, 4.099, 19.106], [2.722, 8.232, 18.479], [5.045, 8.494, 14.053], [1.446, 7.942, 12.491], [2.67, 2.006, 22.288], [4.545, 9.684, 18.928], [2.668, 5.782, 20.903], [2.656, 4.54, 16.937], [0.594, 7.24, 15.07], [7.86, 5.932, 16.798], [7.919, 0.856, 22.724], [9.67, 7.248, 22.298], [0.919, 8.543, 22.674], [6.171, 7.25, 22.3], [3.19, 7.382, 16.679], [7.914, 8.542, 22.675], [8.29, 0.069, 15.344], [8.535, 1.446, 13.483], [2.647, 5.901, 11.16], [4.644, 5.424, 15.103], [6.999, 0.13, 12.82], [8.88, 7.848, 16.668], [5.204, 3.738, 9.099], [2.842, 0.57, 14.473], [5.285, 6.245, 10.322], [7.796, 7.186, 12.277], [9.662, 1.989, 15.592], [8.236, 8.319, 13.872], [2.952, 7.677, 14.301], [0.675, 4.771, 15.265], [10.436, 10.453, 11.984]]}, "structure_after_r2SCAN": {"cell_angstrom": [10.5, 10.5, 28.0], "elements": "O Si O O O O Si O O O Si O O O Si O O Si O Si O Si O O O Si O Si Si O Si Si O O O O Si O O O O O Si O O O O O Si Si Si Si O O O O O O O O Si O O Si Si Si O O Si O Si O O Hf O Hf Hf Hf Hf O Hf O Hf Hf O O Hf O Hf O Hf O Hf O O Hf O O O Hf O Hf O O O O O O O O O O Hf O O O O O O O O O O O Hf Hf Hf O Hf O O Hf O O O O Hf O Hf O Hf O O O Li O O O O Li O Li Li Li O Pr Pr Li", "tags": "01010000100110100100010101110100001000111101111011010101101111101001001111221122122112121211222211111221222112212122211112221221111212111222212111111111111111", "positions_angstrom": [[2.121, 7.28, 5.276], [6.602, 8.559, 9.995], [10.264, 1.556, 8.011], [4.481, 2.614, 14.154], [2.691, 8.242, 7.766], [8.355, 8.876, 6.831], [4.831, 10.38, 6.16], [0.05, 10.174, 6.05], [5.502, 0.308, 15.035], [6.27, 8.581, 8.399], [0.687, 0.964, 6.787], [9.279, 2.804, 14.17], [1.433, 2.21, 9.825], [10.127, 7.461, 5.647], [1.51, -0.28, 17.603], [0.096, 8.623, 8.063], [5.405, 4.219, 6.426], [3.289, 4.569, 12.119], [1.073, 3.748, 7.616], [0.381, 2.865, 8.77], [3.674, 9.359, 5.581], [10.038, 4.397, 11.233], [3.021, 3.514, 5.753], [6.848, 7.173, 10.716], [0.8, 4.905, 5.292], [5.294, 4.004, 13.86], [6.625, 3.993, 16.853], [4.47, 0.994, 13.97], [0.868, 6.426, 5.86], [8.652, 5.248, 14.731], [1.425, 3.586, 6.041], [3.498, 0.993, 8.382], [4.831, 1.484, 5.686], [4.603, 10.494, 7.752], [6.401, 1.172, 10.601], [6.742, 6.724, 6.669], [9.913, 8.779, 6.601], [4.023, 2.496, 7.984], [3.723, 0.852, 9.975], [4.897, 4.659, 12.372], [7.885, 9.546, 10.269], [6.825, 3.58, 13.706], [6.857, 8.356, 6.913], [2.56, 4.944, 13.485], [0.563, 9.935, 13.969], [9.909, 3.822, 9.698], [3.1, 3.061, 11.579], [1.055, 6.288, 7.479], [1.605, 6.718, 11.272], [8.372, 4.016, 13.709], [1.317, 7.613, 8.368], [1.554, 0.708, 13.938], [0.813, 2.128, 5.638], [6.846, 0.896, 17.699], [2.126, 0.716, 7.53], [4.59, 0.654, 12.415], [1.558, 1.01, 12.279], [6.137, 9.443, 5.917], [9.131, 1.051, 11.495], [1.463, 7.564, 9.924], [4.999, 0.358, 10.897], [0.58, 3.422, 12.012], [10.685, 5.879, 11.315], [5.452, 5.758, 7.039], [7.734, 0.353, 11.227], [3.242, 7.932, 6.248], [4.287, 6.706, 6.432], [5.264, 9.295, 10.638], [4.372, 2.923, 6.441], [5.309, 5.519, 8.646], [1.658, 2.364, 11.415], [8.692, 4.515, 12.139], [2.964, 9.639, 17.06], [8.447, -0.204, 17.12], [3.081, 2.713, 20.514], [4.832, 4.127, 21.0], [6.425, 2.742, 18.358], [10.085, 7.679, 18.376], [4.831, 9.374, 21.013], [6.586, 5.239, 20.719], [6.598, 7.701, 18.369], [10.08, 2.709, 20.518], [1.331, 4.124, 21.0], [4.771, 5.299, 16.981], [10.681, 9.542, 16.858], [3.081, -0.013, 20.717], [10.076, 2.97, 18.373], [4.83, 8.0, 22.485], [10.143, 8.289, 14.849], [8.327, 2.752, 22.472], [6.968, 9.159, 14.258], [4.529, 1.615, 17.831], [10.082, 1.458, 22.102], [3.08, 7.961, 20.53], [4.828, 2.755, 22.47], [1.332, 9.372, 21.013], [9.428, 1.499, 17.277], [8.427, 9.117, 18.818], [9.981, 4.363, 16.966], [2.977, 2.862, 18.286], [6.492, 6.508, 16.76], [8.333, 4.125, 21.003], [1.331, 5.559, 22.53], [1.341, 6.818, 18.32], [4.832, 0.316, 22.53], [6.578, 2.714, 20.516], [6.579, 7.962, 20.53], [1.37, 9.294, 18.949], [1.16, 1.963, 14.834], [1.332, 0.315, 22.531], [1.334, 2.753, 22.47], [8.383, 6.478, 18.603], [3.082, 6.706, 22.109], [4.777, 3.948, 18.811], [8.337, 5.558, 22.533], [10.081, -0.018, 20.722], [6.583, -0.013, 20.719], [1.324, 3.822, 18.943], [1.57, 1.314, 17.9], [6.665, 9.072, 16.698], [4.819, 6.614, 18.683], [10.083, 5.237, 20.715], [10.079, 7.958, 20.528], [4.831, 5.56, 22.529], [5.07, -0.124, 17.076], [8.33, 9.372, 21.015], [6.582, 1.463, 22.1], [8.251, 3.631, 18.9], [3.106, 7.754, 18.318], [5.394, 8.146, 13.919], [1.912, 7.692, 12.46], [3.082, 1.463, 22.099], [4.952, 9.182, 18.76], [3.08, 5.239, 20.714], [3.039, 4.075, 16.746], [0.924, 6.839, 14.914], [8.224, 5.457, 16.726], [8.332, 0.313, 22.535], [10.083, 6.705, 22.109], [1.332, 8.0, 22.485], [6.583, 6.708, 22.111], [3.562, 6.92, 16.548], [8.327, 7.999, 22.486], [8.616, -0.256, 15.177], [8.672, 1.143, 13.4], [2.848, 5.639, 10.981], [4.938, 5.151, 14.918], [7.221, -0.098, 12.73], [9.226, 7.437, 16.501], [5.026, 3.773, 9.099], [3.061, 0.291, 14.38], [5.424, 6.135, 10.34], [8.034, 6.889, 12.125], [9.888, 1.576, 15.413], [8.544, 7.977, 13.69], [3.366, 7.17, 14.218], [0.908, 4.367, 15.05], [10.544, 10.322, 11.826]]}, "notes_on_the_results": {"known_limit": "Where our DFT code holds a lanthanide's 4f shell in the core, it uses pslibrary's PAW files with an added f projector. That projector was set by agreement with VASP, so a repeat in VASP isn't wholly independent. "}, "run_times": ["melt and quench of 2 cells with the learned potential PET-MAD, 64 runs (158 atoms): 2,025 to 6,160 s each on 4 vCPUs (AMD EPYC, Intel Xeon).", "r²SCAN relaxation in our DFT code, 128 runs (158 atoms): 114 to 981 s each on 16 vCPUs (AMD EPYC, Intel Xeon).", "HSE06 single point in our DFT code, 4 runs (158 atoms): 711 to 928 s each on 16 vCPUs (Intel Xeon)."]}